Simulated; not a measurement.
{"formula": "RbYMnTe3", "space_group": "Cmcm", "property": "magnetic ordering temperature, exchange couplings and magnons", "method": {"name": "r²SCAN linear response, with a classical Monte Carlo", "program": "The DFT code and UppASD 6.0.2", "known_error": "On insulators it came within a fifth of the measured ordering temperature for 10 of 16 in our first test, but within a quarter for only 3 of 11 in a second, where it gave 0.5 to 5 times the measured one."}, "notes": ["The spins are turned slightly, with all the electrons free to relax, and the energy is mapped on E = −Σ J e·e over pairs of unit vectors, so a positive J favours parallel spins.", "The response is on a k-mesh of 24 points, with 252 empty bands and a smearing of 0.05 eV.", "The Curie–Weiss temperature is much rougher than an ordering temperature, and can have the wrong sign where couplings compete.", "A coupling's neighbours are the number of such pairs that an atom of its first site has, on average.", "With the same couplings, quantum spins S would have mean-field and Curie–Weiss temperatures (S + 1)/S times as large as these classical ones.", "For Cr, Mn, Fe and Ni, r²SCAN's couplings are about 1.1 to 1.7 times too strong (judging by Alaei et al., arXiv:2504.15764). Classical spins order too low, which partly hides that in the temperature.", "The values leave out spin–orbit coupling.", "The remaining notes are on the crystal's structure and ground state.", "Without a U, the gap in r²SCAN+rVV10 of a compound with moments on an open d shell can be several times too narrow.", "With spin–orbit coupling a gap in r²SCAN+rVV10 is usually too narrow, so it needn't be nearer the real one than the gap without.", "r²SCAN+rVV10 can choose the wrong magnetic order, or give one to a crystal that really has none."], "caution": "Some of these results are doubtful; see the notes after them.", "structure": {"cell": {"a": 4.417, "b": 15.949, "c": 11.675}, "sites": [["Rb", "4c", 0, 0.2534, 0.25], ["Y", "4a", 0, 0, 0], ["Mn", "4c", 0, 0.5383, 0.25], ["Te", "4c", 0, 0.9353, 0.25], ["Te", "8f", 0, 0.3708, 0.5561]], "relaxed_in": "r²SCAN+rVV10", "starting_structure": "a calculated one, made by putting other elements into a structure from the Materials Project or the Crystallography Open Database and relaxing it with the learned potential PET-OMat"}, "values": {"neel_temperature_K": 93, "mean_field_temperature_K": 194, "curie_weiss_temperature_K": -240, "model_keeps_the_order": true, "magnon_bandwidth_meV": 23, "fastest_magnon_speed_km_per_s": 16, "mean_spins_with_what_they_induce_μB": {"Mn": 4.9}, "chief_couplings": [{"pair": "Mn–Mn", "distance_Å": 4.42, "neighbours": 2, "spins": "opposed", "J_meV": -14.2}, {"pair": "Mn–Mn", "distance_Å": 5.96, "neighbours": 2, "spins": "parallel", "J_meV": -3.0}, {"pair": "Mn–Mn", "distance_Å": 7.42, "neighbours": 4, "spins": "opposed", "J_meV": -6.9}, {"pair": "Mn–Mn", "distance_Å": 9.2, "neighbours": 4, "spins": "half opposed", "J_meV": -0.23}]}, "ground_state": {"method": "r²SCAN+rVV10", "program": "dft", "energy_above_hull_meV_per_atom": 0, "magnetic_order": "antiferromagnetic"}, "notes_on_the_results": {"notes": ["In this calculation it is an insulator.", "All of one atom's couplings add up to: Mn +50.1 meV. In such a sum each counts as positive where it favours this order. The model fades them out between 7 and 14 Å, and each sum is of the faded ones, though the chief couplings are given whole. In the model, parallel spins lie 56 meV per spin above this order, with the structure held.", "In the model this order is stable against every small turn, so no spiral, canting or other order lies lower.", "In one direction its order has next to no stiffness, since its layers or chains are hardly coupled or since couplings cancel, and a lone layer or chain of such spins never quite orders. So the Monte Carlo's figure is only an estimate: the temperature at which the order spreads across the finite sample that was simulated, or across one of its layers. Whether and where the real crystal orders would depend on its anisotropy and on quantum fluctuations, which are left out.", "The magnons are from linear spin-wave theory without anisotropy. The long waves' speed in the slowest direction couldn't be settled.", "The remaining notes are on the crystal's structure and ground state.", "The ground state's band edges weren't searched for again with spin–orbit coupling, so its gap with that may be too wide."]}, "run_times": {"this_property": ["r²SCAN single point (24 atoms, 20 k-points, spin-polarised, light settings): 10 s on 16 vCPUs (AMD EPYC).", "r²SCAN single point with exchange couplings (24 atoms, 24 k-points, spin-polarised): 5.4 min on 32 vCPUs (Intel Xeon).", "UppASD, classical Heisenberg Monte Carlo temperature scan with the model's ground state and spin waves (4 spins and 100 couplings per cell, supercells of some thousands of spins): 61 s on 16 vCPUs (AMD EPYC).", "Together these used 3.2 vCPU-hours."]}}